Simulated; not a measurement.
{"formula": "MgPtGe", "space_group": "Pnma", "property": "electric field gradients and quadrupole couplings", "method": {"name": "r²SCAN", "program": "dft", "known_error": "These runs use's own PAW data, which differ from the ground state's."}, "notes": ["The gradients are for atoms at rest. Vzz is the tensor's principal value of largest size. A coupling is the size of eQVzz/h, for the isotope's tabulated quadrupole moment Q (Stone, IAEA, INDC(NDS)-0833, 2021).", "Spin–orbit coupling is left out, which can move the gradients at and beside Pt. In our tests it moved some heavy elements' by next to nothing, and Bi's in Bi₂Se₃ by over half.", "We haven't compared a gradient at Pt with measurement, so the known error doesn't cover it."], "caution": "Some of these results are doubtful; see the notes after them.", "values": {"sites": {"Mg": {"Vzz_1e21_V_per_m2": 1.01, "asymmetry": 0.35, "isotope": "25Mg", "quadrupole_coupling_size_MHz": 4.86, "highest_NQR_line_MHz": 1.42}, "Pt": {"Vzz_1e21_V_per_m2": 19.7, "asymmetry": 0.35, "Vzz_axis": "at 84° to its shortest bond (to Ge)"}, "Ge": {"Vzz_1e21_V_per_m2": 6.02, "asymmetry": 0.94, "isotope": "73Ge", "quadrupole_coupling_size_MHz": 28.5, "highest_NQR_line_MHz": 4.39}}}, "structure": {"cell": {"a": 6.463, "b": 4.034, "c": 7.826}, "sites": [["Mg", "4c", 0.0306, 0.25, 0.1691], ["Pt", "4c", 0.2809, 0.25, 0.8639], ["Ge", "4c", 0.1662, 0.25, 0.5577]], "relaxed_in": "r²SCAN", "starting_structure": "a calculated one from the Alexandria database"}, "ground_state": {"method": "r²SCAN", "program": "dft", "energy_above_hull_meV_per_atom": 0, "magnetic_order": "none"}, "notes_on_the_results": {"notes": ["By Löwdin's projections in the DFT code, Pt's d orbitals hold 9.17 electrons, and dxy + dx²−y² − (dxz + dyz)/2 − dz² is −0.05, with z along the axis of Vzz. These counts move charge from anions to cations, so they compare only between sites with like neighbours, and to about 0.03 electron. A positive imbalance makes Vzz more positive, but uneven p orbitals, which aren't counted, often outweigh it.", "The gradient at Pt is what is left of large parts that cancel.", "At Mg and Ge, a coarser mesh of k-points may change the gradient by up to a quarter, or by 0.04 × 10²¹ V/m² where it is small.", "Where the asymmetry is near 1, Vzz's sign and axis say little."]}, "run_times": {"this_property": ["r²SCAN single point with electric field gradients (12 atoms, 924 k-points): 2.3 min on 4 vCPUs (Intel Xeon).", "r²SCAN single point with electric field gradients on a coarser k-mesh as a check (12 atoms, 450 k-points): 68 s on 4 vCPUs (Intel Xeon).", "r²SCAN single point (12 atoms, 450 k-points): 11 s on 16 vCPUs (Intel Xeon).", "Together these used 17 vCPU-minutes."]}}